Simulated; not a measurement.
{"step": "Ti(CH3CH(CH3)O)4* → Ti(CH3CH(CH3)O)3(CH3C(CH3)O)* + H*", "face": "Al₃Ti(110)", "about": "Part of a network of reactions for the thermal atomic layer deposition of Al3Ti on itself. The slab was cut from the crystal at rev-vdW-DF2's lattice (a = 3.833, c = 8.610 Å), and is 8.1 Å thick, with its lowest 57% of atoms held and Al outermost. In rev-vdW-DF2 it had the lowest surface energy of 23 endings of 9 low-index faces that aren't polar, each in its smallest cell, at chemical potentials midway between those of the film's equilibria with its two neighbouring solids. In rev-vdW-DF2's tests of this slab with Cl, CO and an adatom, a finer k-mesh than the energies' moved an energy of adsorption by up to 0.03 eV (1.9%), a wider cell (where the site was the same) by 0.007 eV (0.5%), and more held layers by 0.07 eV (4.5%), where the percentages are of those energies' mean size.", "method": "Plane-wave PAW DFT in our DFT code. rev-vdW-DF2 made the structures and vibrations, from starts that learned potentials proposed, and r²SCAN+rVV10, optB88-vdW and RPBE are single points on those structures. optB88-vdW is close kin to rev-vdW-DF2, so their agreement shows little, and RPBE has no dispersion, so it binds large fragments too weakly. A star marks what is adsorbed. Each fragment is alone in its cell on a clean face, where a film that grows is crowded and rough. Energies are electronic, with no zero-point energy unless they say so. The slab is Al88Ti24, with its lowest 64 atoms held, in a cell of 1.87 nm² by 27.5 Å, with a dipole correction. Its k-mesh is 2×2 shifted for structures and 2×2 shifted for energies, which are extrapolated from a Gaussian smearing of 0.2 eV. Each energy had a search for lower electronic states. rev-vdW-DF2's also tested for a magnet, and the other methods have spin only where it found one. Wavenumbers are with the slab held still, so by the reduced mass the stretch of a bond to one of its atoms is too low, by up to about half where that atom is much the lighter. Reactants and products are each at their lowest found, and apart, from runs that aren't among those timed here. For a metal complex that any cycle doses, a whole silane, H2, O2, O3 and N2O, that is only among the forms in which it lands from the gas. Free molecules and solids were relaxed in rev-vdW-DF2 too, in cells and meshes of their own, and each method has one cutoff for them and the slab. Atoms count as bonded within 1.22 times the sum of their covalent radii plus 0.1 Å, and hollows of different stacking aren't told apart.", "search": "The learned potential PET-MAD began 18 scans and 40 guesses with the bonds half made, and refined the lowest, which it also tried at 24 other places. Another learned potential climbed from 32 copies of the lowest tops. DFT tried 3 of the lowest paths, and a lower one may exist. Moves between sites and conformers are taken to be faster than the step. One calculator jumped between all these structures, which is the likely cause of any warning on its trajectory's energy.", "known_errors": ["Against 15 barriers of small molecules on Ru, Rh, Ir and NiAl, derived from measurements (three are those of functionals that match molecular beams, one of them RPBE), the mean absolute error was 0.41 eV (46% of the mean size) in rev-vdW-DF2, 0.50 (55%) in r²SCAN+rVV10, 0.35 (39%) in optB88-vdW and 0.16 (18%) in RPBE. On average rev-vdW-DF2 put the 7 from the gas 0.56 eV (77%) too low, the 5 splittings on the surface 0.29 eV (31%) too low and the 3 recombinations 0.28 eV (22%) too high. In rev-vdW-DF2, 29 differences between them of over 0.2 eV (0.87 on average) were 58% off, and 86% had the right sign. So rev-vdW-DF2 missed our pass mark (0.2 eV and 25%, with differences under 50% off and 85% right in sign). RPBE met it. Trends between faces are barely tested. No measured case had a halogen, a precursor or a large ligand, or was on Mo or a silicide.", "In all 26 whole reactions that were checked against tabulated enthalpies (of metal halides, carbonyls and RuO₄), all four methods put the way from the gaseous precursor to the film too far uphill, by a mean 1.6 to 1.9 eV a molecule (47% to 57% of the mean size). Their spread doesn't show this error, and how it's shared among the steps is unknown.", "A random 162 steps were searched again on PET-MAD alone, about three times as hard and from another seed. In rev-vdW-DF2 its top was over 0.1 eV lower (about 14% of a typical barrier) in 24, and that much higher in 11. Only 10 of the lower ones were converged saddles that lead to the products, and those were at most 0.5 eV lower.", "As a test of the program alone, VASP made r²SCAN+rVV10 single points on the same structures for 1099 steps of smaller fragments without spin. Its barriers differed from our DFT code's by a mean 0.004 eV (0.6% of their mean size), and by at most 0.03."], "outcome": "The top is a saddle that was converged on DFT's forces, with a negative curvature along its mode. DFT relaxations from its two sides gave the structures before and after it. Those could stop at 0.05 eV/Å, so either may be a shelf and no true minimum.", "top_above_the_reactants_eV": {"rev-vdW-DF2": 1.69, "r²SCAN+rVV10": 1.77, "optB88-vdW": 1.74, "RPBE": 1.8, "range": "0.11 eV, 6% of their mean size (0.08 eV without RPBE)"}, "top_above_the_free_molecule_eV": {"rev-vdW-DF2": -1.52, "r²SCAN+rVV10": -1.71, "optB88-vdW": -1.73, "RPBE": 1.47, "range": "3.20 eV, 199% of their mean size (0.21 eV without RPBE)", "signs": "differ, but only by RPBE's"}, "reaction_energy_eV": {"rev-vdW-DF2": 0.53, "r²SCAN+rVV10": 0.59, "optB88-vdW": 0.54, "RPBE": 0.74, "range": "0.21 eV, 35% of their mean size (0.06 eV without RPBE)", "signs": "agree"}, "rates": {"about": "By transition-state theory, at kT/h over the highest in free energy of the top and the two sides, with no tunnelling, diffusion or count of equivalent paths. Where two fragments meet, a constant is per site, and is to be multiplied by both coverages. The adsorbate's atoms vibrate harmonically on a rigid slab, with imaginary modes and those under 50 cm⁻¹ raised to that, which understates the entropy of what is loosely bound.", "°C": [200, 300, 400], "forward": {"rev-vdW-DF2_zero_point_change_to_the_top_eV": -0.21, "rev-vdW-DF2_prefactor_over_the_top_at_300_°C_per_s": "1.3e+13", "log10_rate_constant_per_s": {"rev-vdW-DF2": [-2.7, 0.1, 2.1], "r²SCAN+rVV10": [-3.6, -0.6, 1.5], "optB88-vdW": [-3.3, -0.3, 1.7], "RPBE": [-3.9, -0.9, 1.3], "range": [1.2, 1.0, 0.8], "range_without_RPBE": [0.9, 0.7, 0.6]}}, "backward": {"rev-vdW-DF2_zero_point_change_to_the_top_eV": -0.03, "rev-vdW-DF2_prefactor_over_the_top_at_300_°C_per_s": "3.0e+13", "log10_rate_constant_per_s": {"rev-vdW-DF2": [1.5, 3.6, 5.1], "r²SCAN+rVV10": [1.1, 3.3, 4.9], "optB88-vdW": [1.0, 3.2, 4.8], "RPBE": [2.5, 4.5, 5.9], "range": [1.5, 1.3, 1.1], "range_without_RPBE": [0.5, 0.4, 0.3]}}, "from_the_gas": {"about": "Of an ideal gas that is trapped at every collision, and then either leaves or takes this step, on 15 sites a nm².", "collisions_per_site_and_s_at_10_Pa": [4800.0, 4400.0, 4000.0], "log10_chance_per_collision": {"rev-vdW-DF2": [0.0, 0.0, 0.0], "r²SCAN+rVV10": [0.0, 0.0, 0.0], "optB88-vdW": [0.0, 0.0, 0.0], "RPBE": [-24.5, -21.9, -20.1], "range": [24.5, 21.9, 20.1], "range_without_RPBE": [0.0, 0.0, 0.0]}}}, "in_rev-vdW-DF2": {"apart": {"Ti(CH3CH(CH3)O)4*": "Ti to 4 Al and 1 Ti; O to 1 Al (×4)", "Ti(CH3CH(CH3)O)3(CH3C(CH3)O)*": "Ti to 4 Al and 1 Ti; O to 1 Al (×4); C to 1 Al", "H*": "H to 2 Al and 1 Ti"}, "along_the_path": {"before": {"eV_against_the_top_on_the_structures_mesh": -1.5, "parting_C17–H18_Å": 1.11, "bonded": "Ti to 4 Al and 1 Ti; O to 1 Al (×4)"}, "top": {"eV_against_the_top_on_the_structures_mesh": 0.0, "parting_C17–H18_Å": 1.71, "bonded": "Ti to 4 Al and 1 Ti; O to 1 Al (×4); H to 1 Al"}, "after": {"eV_against_the_top_on_the_structures_mesh": -1.36, "parting_C17–H18_Å": 2.43, "bonded": "Ti to 4 Al and 1 Ti; O to 1 Al (×4); C to 1 Al; H to 2 Al and 1 Ti"}}, "at_the_top": {"bonds_to_the_slab_Å": {"Ti1–Ti(s)": [2.77], "Ti1–Al(s)": [2.84, 2.86, 2.92, 2.93], "O12–Al(s)": [1.88], "H18–Al(s)": [1.7], "O23–Al(s)": [1.92], "O34–Al(s)": [1.89], "O45–Al(s)": [1.9]}, "own_bonds_Å": {"C2–C6": 1.52, "C6–C8": 1.52, "Ti1–O12": 2.05, "C6–O12": 1.46, "C13–C17": 1.51, "C17–C19": 1.5, "Ti1–O23": 2.08, "C17–O23": 1.41, "C24–C28": 1.52, "C28–C30": 1.52, "Ti1–O34": 2.06, "C28–O34": 1.46, "C35–C39": 1.52, "C39–C41": 1.52, "Ti1–O45": 2.04, "C39–O45": 1.46}, "bader_charge_e": -2.64, "bader_charges_e": {"Ti1": 1.38, "C2": 0.01, "C6": 0.47, "C8": 0.01, "O12": -1.31, "C13": 0.02, "C17": 0.36, "C19": 0.01, "O23": -1.33, "C24": 0.01, "C28": 0.47, "C30": 0.02, "O34": -1.3, "C35": 0.02, "C39": 0.47, "C41": 0.01, "O45": -1.3}, "work_function_eV": {"clean": 4.31, "with_it": 3.34}, "d_band_centre_of_the_bonded_atoms_when_clean_eV": 1.23, "largest_move_of_a_slab_atom_Å": 0.21, "wavenumbers_cm-1": "1182i 47 55 63 67 76 82 89 104 115 124 133 138 149 157 172 179 192 206 212 216 220 227 229 235 236 240 248 264 269 284 288 297 304 308 348 385 399 405 410 427 443 469 496 503 509 512 537 737 799 807 810 859 889 895 900 904 908 910 913 915 916 919 939 953 1034 1083 1084 1090 1115 1123 1126 1146 1146 1150 1159 1185 1304 1309 1310 1319 1321 1324 1341 1343 1346 1349 1352 1362 1362 1364 1401 1412 1418 1421 1422 1423 1425 1427 1430 1431 1432 1440 1442 1444 1452 1455 1557 2846 2883 2903 2914 2916 2925 2926 2929 2933 2939 2950 2959 2972 2983 2996 2998 3000 3001 3002 3004 3010 3014 3015 3018 3018 3029 3035", "structure_Å": "Ti1 0.00 0.00 1.49; C2 3.88 0.91 3.32; H3 4.40 0.69 4.26; H4 4.60 0.83 2.49; H5 3.52 1.94 3.35; C6 2.74 -0.08 3.13; H7 2.02 0.04 3.96; C8 3.22 -1.53 3.12; H9 2.41 -2.21 2.84; H10 4.04 -1.67 2.39; H11 3.61 -1.80 4.11; O12 1.99 0.22 1.91; C13 -3.97 -1.00 3.06; H14 -3.45 -1.13 4.03; H15 -3.97 -1.96 2.53; H16 -5.01 -0.72 3.27; C17 -3.30 0.08 2.25; H18 -4.07 -0.49 0.84; C19 -3.33 1.45 2.88; H20 -4.37 1.78 3.04; H21 -2.81 2.20 2.27; H22 -2.84 1.41 3.87; O23 -2.04 -0.30 1.77; C24 -0.06 -4.12 3.16; H25 -0.20 -4.71 2.24; H26 -0.59 -4.63 3.97; H27 1.01 -4.09 3.40; C28 -0.62 -2.71 3.00; H29 -1.69 -2.77 2.71; C30 -0.50 -1.91 4.28; H31 -0.93 -0.90 4.17; H32 -1.04 -2.41 5.10; H33 0.56 -1.82 4.59; O34 0.07 -2.01 1.92; C35 0.07 2.02 4.34; H36 -1.00 2.18 4.53; H37 0.26 0.94 4.32; H38 0.63 2.45 5.18; C39 0.48 2.70 3.04; H40 1.58 2.63 2.93; C41 0.07 4.16 3.04; H42 0.49 4.66 3.93; H43 -1.03 4.25 3.09; H44 0.43 4.69 2.15; O45 -0.09 2.00 1.89; Ti(s) 0.14 -0.04 -1.27; Al(s) -2.22 -0.89 -0.05; Al(s) 2.52 0.66 0.16; Al(s) 0.30 2.48 0.10; Al(s) -0.03 -2.58 0.12; Al(s) -4.46 0.92 -0.02"}}, "notes": ["Whatever has over nine atoms other than H is in a wider cell than the rest. Each energy is taken against its own cell's clean slab."], "notes_on_the_results": {"doubts": ["The minimum just after the top lies 0.21 eV below the products apart, so the way back from there is that much higher."]}, "run_times": ["a search for a fragment's poses with the learned potential PET-MAD (157 atoms): 4,844 s on 16 vCPUs (AMD EPYC).", "a search for a step's saddles with the learned potential PET-MAD (157 atoms): 2,542 s on 16 vCPUs (AMD EPYC).", "rev-vdW-DF2 search for a saddle and its ends in our DFT code, with the learned potential PET-MAD choosing the steps (157 atoms): 1,616 s on 16 vCPUs (Intel Xeon).", "rev-vdW-DF2 relaxation of a slab in our DFT code (112 atoms): 39 s on 16 vCPUs (AMD EPYC).", "rev-vdW-DF2 single point on a slab in our DFT code, with a search for lower electronic states, 3 runs (112 to 157 atoms): 21 to 278 s each on 16 vCPUs (AMD EPYC).", "r²SCAN+rVV10 single point on a slab in our DFT code, with a search for lower electronic states, 2 runs (112 to 157 atoms): 121 to 246 s each on 16 vCPUs (AMD EPYC, Intel Xeon).", "optB88-vdW single point on a slab in our DFT code, with a search for lower electronic states, 2 runs (112 to 157 atoms): 41 to 186 s each on 16 vCPUs (AMD EPYC, Intel Xeon).", "RPBE single point on a slab in our DFT code, with a search for lower electronic states, 2 runs (112 to 157 atoms): 27 to 49 s each on 16 vCPUs (AMD EPYC, Intel Xeon).", "searches for saddles and their ends with a learned potential, and not DFT (157 atoms): 40 s on one shared H100.", "rev-vdW-DF2 force constants of an adsorbate by finite differences in our DFT code, 8 runs (157 atoms): 764 to 2,966 s each on 16 vCPUs (AMD EPYC, Intel Xeon)."]}